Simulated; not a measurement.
{"formula": "Mo2RuB2", "space_group": "Pnnm", "property": "relaxed structure and formation energy", "method": {"name": "r²SCAN", "program": "dft", "known_error": "On alloys and other crystals with few anions or none in our tests, it missed measured formation enthalpies by 0.05 eV per atom and volumes by 1.5% on average. Its competing phases and elements may have used one too. Put on one zero, their energies agreed within 0.13 meV per atom in nine of ten, but about one magnetic run in fifty ended in another state."}, "notes": ["A learned potential took the relaxation's first steps, and DFT finished it. No distortion of lower symmetry was looked for, except any that an order of spins or orbitals brings, so the crystal may be unstable against one.", "The hull is built from a list of measured and predicted phases of these elements, in the same method. Most of those were relaxed by a learned potential and then loosely by DFT, which in a few left the potential's cell as it was.", "In our tests the cohesive energies of 22 transition metals missed by 0.4 eV per atom on average, and a compound carries its elements' errors in proportion.", "The states at the Fermi level are averaged over about 0.1 eV.", "A label such as Mo1 counts that element's sites, in the structure's order.", "The formation energy is relative to bcc Mo, hcp Ru and α-rhombohedral B."], "values": {"formation_energy_eV_per_atom": -0.405, "energy_above_hull_meV_per_atom": 15, "cohesive_energy_eV_per_atom": 6.39, "band_gap_eV": 0.0, "states_at_fermi_level_per_eV_per_atom": 0.64, "unenhanced_sommerfeld_coefficient_mJ_per_K2_per_mol_of_atoms": 1.51, "density_g_per_cm3": 9.49, "volume_Å3_per_atom": 11.01, "magnetic_order": "none", "dimensions_of_bonding": 3, "is_polar": false, "nearest_neighbours_Å": {"B–B": 1.86, "Ru–B": 2.17, "Mo–B": 2.28}, "neighbours": {"Mo1": "7 B (2 at 2.31, 4 at 2.32 and 1 at 2.56 Å), 3 Ru (2 at 2.76 and 1 at 2.84 Å) and 7 Mo at 2.82 to 3.10 Å", "Mo2": "5 B (2 at 2.28, 2 at 2.30 and 1 at 2.68 Å), 5 Ru (4 at 2.80 and 1 at 2.88 Å) and 6 Mo at 2.82 to 3.10 Å", "Ru": "3 B (2 at 2.17 and 1 at 2.44 Å, the nearest two 90° apart), 3 Ru (1 at 2.71 and 2 at 3.08 Å) and 8 Mo at 2.76 to 2.88 Å", "B1": "1 B at 1.86 Å, 2 Ru at 2.17 Å and 6 Mo at 2.30 to 2.68 Å", "B2": "2 B at 1.86 and 1.87 Å (116° apart), 6 Mo (2 at 2.28, 2 at 2.31 and 2 at 2.32 Å) and 1 Ru at 2.44 Å"}, "lowest_mixture_of_other_formulas": [{"formula": "MoB", "space_group": "I4_1/amd", "share_of_atoms": 0.8, "formation_energy_eV_per_atom": -0.525, "structure_is_from": "the Materials Project"}, {"formula": "Ru", "share_of_atoms": 0.2}], "energy_above_that_mixture_meV_per_atom": 15}, "structure": {"cell": {"a": 7.473, "b": 9.578, "c": 3.077}, "sites": [["Mo", "4g", 0.0775, 0.1389, 0], ["Mo", "4g", 0.3075, 0.8693, 0], ["Ru", "4g", 0.1187, 0.6069, 0], ["B", "4g", 0.3788, 0.2662, 0], ["B", "4g", 0.3857, 0.46, 0]], "relaxed_in": "r²SCAN", "before_relaxation": {"source": "a calculated one from the Materials Project", "space_group": "Pnnm", "cell": {"a": 7.532, "b": 9.621, "c": 3.099}, "sites": [["Mo", "4g", 0.0746, 0.1398, 0], ["Mo", "4g", 0.309, 0.8708, 0], ["Ru", "4g", 0.1203, 0.6081, 0], ["B", "4g", 0.3747, 0.2678, 0], ["B", "4g", 0.3847, 0.4608, 0]]}}, "notes_on_the_results": {"notes": ["Learned potentials relaxed some other structures of this formula and put them higher, and DFT didn't calculate them. The nearest is in space group P4/mbm, and is estimated to lie about 85 meV per atom higher.", "The relaxed crystal is itself among the listed phases, one from the Materials Project, and the Materials Project or the COD lists a sample in its space group.", "No lower state came from starting with parallel or opposed spins."]}, "run_times": {"relaxation_and_ground_state": ["r²SCAN single point, 2 runs (20 atoms): 8 s (144 k-points, light settings) and 15 s (48 k-points, spin-polarised) on 4 vCPUs (AMD EPYC).", "r²SCAN single point, 9 runs: from 9 s (20 atoms, 144 k-points, spin-polarised, light settings) to 39 s (40 atoms, 72 k-points, spin-polarised, light settings) on 16 vCPUs (AMD EPYC), summing to 2.4 min.", "r²SCAN relaxation (20 atoms, 180 k-points, 7 steps): 17 s on 16 vCPUs (AMD EPYC).", "r²SCAN single point with band energies (20 atoms, 216 k-points, bands at 198 k-points): 14 s on 16 vCPUs (AMD EPYC).", "Together these used 48 vCPU-minutes."]}}